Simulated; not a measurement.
{"formula": "CaSb2O6", "space_group": "P-31m", "property": "point defect", "of": {"defect": "La on Ca's site"}, "method": {"name": "r²SCAN supercell at one k-point, searched from several starting structures in PBEsol, corrected for its size, and set against HSE06's band edges", "program": "VASP 6.6.1, with our DFT code for the band edges and the permittivity, and pydefect 0.10.1 for the correction"}, "notes": ["Charges from +1 to −1 were calculated, in a supercell of 72 atoms whose images lie 10.1 Å apart. There, at one mean-value k-point, away from Γ, VASP relaxed nine defect structures with PBEsol, and then, with r²SCAN, the best at each charge that the defect held. A relaxation stops, often at its first step in the second functional, once it is predicted to gain under 4 meV more in the first or 8 meV in the second, and that gain is counted. One that runs out of steps may have up to 50 meV left. The size correction (after Kumagai and Oba) uses a static permittivity of 7.1 to 9.8 by axis.", "The remaining notes are on the crystal's structure and ground state.", "The gap in r²SCAN is typically 20 to 30% too narrow, by our tests."], "caution": "Some of these results are doubtful; see the notes after them.", "values": {"host_band_gap_eV": 4.78, "stable_charges": [1, 0], "further_charges_may_be_stable": true, "transition_levels": [{"charges": "+1/0", "above_valence_band_eV": null, "below_conduction_band_eV": null}], "formation_energy_with_fermi_level_at_valence_band_top_eV": {"+1": -3.48, "0": null}, "formation_energy_with_fermi_level_in_mid_gap_eV": -1.09, "growth_for_these_energies": {"favours_the_defect": "most", "chemical_potentials_from_elements_at_0_K_eV": {"La": -6.64, "Ca": -5.2}, "in_equilibrium_with": ["solid LaSbO₄ from the Materials Project", "solid LaSb₅O₁₂ from the Materials Project"]}, "unpaired_electrons": {"+1": 0, "0": 1}}, "structure": {"cell": {"a": 5.257, "c": 5.032}, "sites": [["Ca", "1a", 0, 0, 0], ["Sb", "2d", "1/3", "2/3", 0.5], ["O", "6k", 0.3682, 0, 0.2832]], "relaxed_in": "r²SCAN", "starting_structure": "a measured one from the Crystallography Open Database"}, "ground_state": {"method": "r²SCAN", "program": "our DFT code", "energy_above_hull_meV_per_atom": 0, "magnetic_order": "none"}, "notes_on_the_results": {"notes": ["Aligned by the mean electrostatic potential, HSE06's valence-band top lies 0.86 eV below r²SCAN's, and its conduction-band bottom 0.32 eV above r²SCAN's, whose gap is 3.59 eV with the supercell's settings. These values leave out spin–orbit coupling, which hardly changes the ground state's gap. Unless it is said below, a deep level stays put while those edges move, so its depth changes by that edge's shift.", "It isn't known whether the defect can turn negative.", "At a charge of +1, it has 6 O at 2.43 Å, where Ca had 6 O at 2.40 Å. At a charge of 0 the defect has the localised electron. 30% of its orbital is on one Sb, with 53% in all on six O nearby. The Sb's 6 bonds to O, of 1.99 Å, lengthen by between 0.09 and 0.13 Å.", "The following capture's numbers are only for information, and aren't settled, since the energy of one of its two charges isn't. At a charge of 0 the defect can capture a hole from the valence-band top, which frees 4.62 eV. The atoms then move, by 1.6 amu^½ Å in mass-weighted distance, and give 1.17 eV to phonons, so the emission peaks at 3.45 eV. Of that relaxation, 0.31 eV is the correction for the cell's size, mostly for the ions' polarisation beyond it. The motion and its forces are only those within the cell. By the forces that set off that motion, the phonons' mean energy is 70 meV, and so the Huang–Rhys factor is 17. That makes the band 0.67 eV wide at half its height in the cold, and 0.72 eV at 300 K. The two states' parabolas cross 2.6 eV up, which is the classical barrier to capture without light. Any error in HSE06's gap passes into these energies.", "Where La has a partly filled d or f shell, its levels are less sure, since r²SCAN misplaces such a shell. At a charge of −1 the extra electrons spread widely from each of the search's usual starting structures that settled in PBEsol, whose conduction band lies too low. So three distorted starting structures were relaxed again at a k-point where that band lies 0.74 eV higher. None gave a settled structure with those electrons localised in the gap. A DX centre isn't ruled out.", "At a charge of 0 the electron is loosely trapped. In our tests such ones came out up to 1.1 eV deeper than in HSE06, so that charge's energy and levels aren't settled.", "These numbers aren't settled, and are only for information. With the Fermi level at the valence-band top, the formation energy came out at 1.14 eV at a charge of 0. A localised carrier's energy is from an orbital of the distorted cell without it, and moves with its band edge from r²SCAN to HSE06. Counted from the valence-band top, the runs put the level (+1/0) at 4.62 eV.", "O₂ is taken as no richer than at 1000 K and 1 bar, and all else is at 0 K. With the Fermi level less than 3.48 eV above the valence-band top its energy is below zero, so it would form until it had pushed the Fermi level back.", "Only the nearest neighbours are listed, so longer bonds may be left out. HSE06 often makes so wide a gap too narrow, by a few tenths of an eV or, in the widest, by over 2 eV, so levels may lie further from one edge or both than is given, and one just inside the true gap may be missed. The edges' error also passes into the formation energies of charged states, and of those with a shallow or localised carrier."], "on_the_method": {"known_error": "Twenty donors' levels were 0.15 eV from measured ones on average, but the seven deeper than 0.1 eV were 0.4 off and the worst 1.4; formation energies were 0.5 eV off for Schottky and Frenkel pairs, nearly all in halides, and a like calculation of neutral oxygen vacancies was 0.8 eV off."}}, "run_times": {"this_property": ["Our DFT code, r²SCAN single point (9 atoms, 96 k-points): 4 s on 4 vCPUs (AMD EPYC).", "Our DFT code, HSE06 single point with band energies (9 atoms, 4×4×4 k-mesh, bands at 2 k-points): 21 s on 16 vCPUs (AMD EPYC).", "Our DFT code, r²SCAN single point with band energies (9 atoms, 150 k-points, bands at 4 k-points): 7 s on 4 vCPUs (AMD EPYC).", "Our DFT code, r²SCAN DFPT Γ-point phonons, permittivity and Born charges with their ground state (9 atoms, 96 k-points, further k-points of its own for the field's response): 13 s on 16 vCPUs (AMD EPYC).", "pydefect, finite-size charge corrections, 11 runs: 2 to 3 s each on 4 vCPUs (AMD EPYC), summing to 26 s.", "Its runs, timed or not, include those on the perfect crystal, and any on an element, but not those behind its hull of competing phases."]}}